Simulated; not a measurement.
{"formula": "Hf3Ni2Rh2As4", "space_group": "Pm", "property": "Bader charges", "method": {"name": "r²SCAN, with Bader's analysis of the density", "program": "our DFT code", "known_error": "In our tests on over 100 crystals, our DFT code's and VASP's mean charges of an element differed by 0.01 e in the median, and by about 0.3 e at most, in perchlorates, where our DFT code's match a calculation with all the electrons."}, "notes": ["Sites are numbered by element in the order of the structure's list, and are given only where an element's atoms differ by 0.05 e or more.", "A Bader charge is not an oxidation state: in a salt it's usually smaller, and in an alloy it also counts how the atoms share the space.", "Our own script averages the atoms' charges, and gives any maximum of the density on a bond between two like atoms of a non-metal or metalloid to those atoms.", "Electrons between the atoms, as in an electride, count as an atom's unless the density has a maximum there.", "The values leave out spin–orbit coupling."], "structure": {"cell": {"a": 6.44, "b": 3.838, "c": 7.356, "beta": 90.11}, "sites": [["Hf", "1a", 0, 0, 0], ["Hf", "1a", 0.4781, 0, 0.8543], ["Hf", "1b", 0.5479, 0.5, 0.4873], ["Ni", "1a", 0.3971, 0, 0.2283], ["Ni", "1b", 0.656, 0.5, 0.1156], ["Rh", "1a", 0.8557, 0, 0.6134], ["Rh", "1b", 0.1896, 0.5, 0.7457], ["As", "1a", 0.2387, 0, 0.5255], ["As", "1a", 0.7683, 0, 0.2893], ["As", "1b", 0.2756, 0.5, 0.0853], ["As", "1b", 0.7807, 0.5, 0.8099]], "relaxed_in": "r²SCAN", "starting_structure": "a calculated one from the Open Quantum Materials Database"}, "values": {"mean_charges_e": {"Hf": 1.71, "Ni": -0.23, "Rh": -0.69, "As": -0.82}, "charges_of_unlike_sites_e": {"Hf1": 1.69, "Hf2": 1.69, "Hf3": 1.76, "Rh1": -0.6, "Rh2": -0.79, "As1": -0.68, "As2": -0.75, "As3": -0.87, "As4": -1.0}, "mean_basin_volumes_Å3": {"Hf": 13.3, "Ni": 12.8, "Rh": 18.3, "As": 19.9}}, "ground_state": {"method": "r²SCAN", "program": "our DFT code", "energy_above_hull_meV_per_atom": 54, "magnetic_order": "none"}, "run_times": {"this_property": ["Our DFT code, r²SCAN single point with Bader charges (11 atoms, 480 k-points): 35 s on 16 vCPUs (AMD EPYC)."]}}